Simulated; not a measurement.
{"material": "amorphous In₃₈Zn₃₅Ga₂₇ oxide", "family": "amorphous oxide semiconductors", "design": {"base": "Zn", "second": "In", "second_percent": 38, "third": "Ga", "third_percent": 27, "fourth": null, "fourth_percent": 0}, "nominal_atomic_percent": {"Ga": 11.61, "In": 16.34, "O": 56.99, "Zn": 15.05}, "method": "One cell of this glass, which learned potentials quenched from the melt and DFT then relaxed. One cell's values scatter about the glass's. Springs kept the hot anions from pairing. So fast a quench leaves more disorder than a real glass has, and the composition may really crystallise or unmix. VASP then calculated the cells in r²SCAN+rVV10 at one k-point, without spin. A cell counts as relaxed if no force is over 0.15 eV/Å. A learned potential proposes how the ions follow a strain or a field, and directions in which it slides are pinned. That can leave one cell's modulus a fifth too high. The moduli are Voigt's averages, an upper bound. Neighbours are counted within 1.32 times the cation's usual distance to its three nearest anions, and their means are over the cations. The mean bond length averages each kind of bond's median. The formation energy is from the elements' crystals and molecules, whose runs had their own cutoff and k-meshes, with no correction. The electrons' responses are plain r²SCAN's. ε∞ is from our DFT code, by perturbation theory on a 3×3×3 mesh, with the cells as VASP had relaxed them. The ions' part of κ is VASP's, with Born charges from a finite field at one k-point. The spectrum is VASP's, of independent electrons on a 3×3×3 mesh, with the empty bands raised by HSE06's shift. Tauc's line is fitted where α is 30,000 to 200,000 per cm, and no gap is given where it ends well below the cells' lowest transitions. The index is at 633 nm, from our DFT code's ε∞, with that spectrum's dispersion.", "check_against_measurements": {"summary": "Against measurements on dense films and bulk glasses of oxides and oxynitrides, this method's mean error, and its root-mean-square error in a change, were: density 1% low and 5% (45 cases); Young's modulus 18% low and 21% (29 cases); index 1% high and 3% (34 cases); dielectric constant κ 3% low and 37% (76 cases); Tauc gap 13% low and 23% (31 cases, and 1 with no value). Over amorphous materials of all sorts, they were 1% high and 2% for 50 bond lengths, and 1% high and 13% for 53 coordination numbers. No formation energy or thermal conductivity was compared. Those cases had ε∞ from VASP's finite field at one k-point, so the index and κ with our DFT code's ε∞ haven't been compared with measurements.", "properties": {"density": {"bar": "met", "least_change_taken_as_resolved": "12%"}, "Young's modulus": {"bar": "missed, with an error in a change of 21% (23% among films), against a bar of 11% and 64% for predicting no change", "least_change_taken_as_resolved": "26%"}, "refractive index": {"bar": "missed, with an error in a change of 4.1% among films, against a bar of 3.5% and 19% for predicting no change", "least_change_taken_as_resolved": "7%"}, "dielectric constant κ": {"bar": "missed, with an error in a change of 37% (45% among films), against a bar of 15% and 90% for predicting no change", "least_change_taken_as_resolved": "57%"}, "mean bond length": {"bar": "missed, with an error in a change of 2.7% among films, against a bar of 2% and 22% for predicting no change", "least_change_taken_as_resolved": "4%"}, "mean coordination number": {"bar": "missed, with an error in a change of 13% (15% among films), against a bar of 10% and 69% for predicting no change", "least_change_taken_as_resolved": "17%"}}}, "atoms_in_the_cell": {"Ga": 11, "In": 17, "O": 57, "Zn": 15}, "density_g_per_cm3": 6.186, "youngs_modulus_gpa": 104.497, "mean_coordination": 4.907, "mean_bond_length_angstrom": 2.051, "formation_energy_ev_per_atom": -1.796, "static_dielectric_constant": 13.998, "refractive_index": 2.108, "bulk_modulus_gpa": 111.976, "shear_modulus_gpa": 38.862, "electronic_dielectric_constant": 4.221, "hse06_gap_between_levels_at_gamma_ev": 2.463, "failures": [], "structure_from_the_learned_potential": {"cubic_cell_side_angstrom": 10.76, "positions_angstrom": {"Ga": [[10.4, 8.924, 7.475], [3.166, 3.727, 4.553], [8.475, 7.086, 9.85], [5.711, 6.347, 7.761], [5.44, 10.237, 5.311], [3.918, 2.979, 0.465], [1.558, 6.757, 7.574], [0.791, 0.788, 8.561], [8.708, 2.692, 8.786], [10.567, 0.744, 4.067], [5.759, 3.852, 2.739]], "In": [[0.974, 4.748, 10.279], [0.467, 5.965, 4.037], [0.489, 3.392, 6.56], [6.252, 3.184, 6.206], [8.442, 9.575, 1.752], [5.732, 9.193, 10.163], [8.512, 0.877, 6.424], [1.016, 8.783, 2.973], [6.508, 6.823, 1.616], [0.601, 7.934, 10.597], [3.284, 3.943, 8.106], [2.731, 0.581, 3.128], [3.809, 7.625, 4.867], [6.809, 1.454, 0.524], [8.874, 5.635, 7.01], [3.26, 9.209, 7.968], [8.358, 8.297, 4.752]], "O": [[4.821, 6.788, 3.199], [9.747, 3.967, 8.011], [3.48, 1.517, 1.436], [5.17, 8.079, 8.379], [7.635, 8.343, 0.139], [2.16, 7.132, 3.57], [7.392, 8.25, 2.904], [2.42, 4.305, 6.104], [4.577, 2.515, 7.302], [10.277, 4.83, 5.454], [10.069, 6.217, 10.358], [2.978, 1.908, 4.649], [6.574, 2.286, 2.367], [2.149, 7.754, 9.163], [8.947, 9.562, 6.513], [0.54, 1.587, 2.58], [9.687, 1.078, 8.483], [8.761, 0.518, 0.54], [7.035, 5.165, 2.849], [5.021, 3.921, 4.454], [10.58, 3.358, 0.496], [4.952, 6.272, 6.08], [8.886, 0.046, 3.603], [6.585, 0.888, 5.343], [9.941, 4.89, 2.629], [10.487, 8.952, 1.375], [4.283, 10.571, 6.733], [5.366, 2.481, 10.107], [2.031, 6.273, 0.633], [10.573, 7.129, 7.121], [6.809, 4.737, 7.639], [9.804, 8.762, 9.26], [4.254, 9.673, 4.004], [1.502, 5.111, 8.301], [6.45, 8.752, 5.669], [2.629, 3.451, 10.06], [10.269, 7.822, 4.107], [7.955, 3.113, 10.383], [1.742, 2.069, 7.642], [2.58, 7.815, 6.506], [10.287, 1.66, 5.632], [1.219, 10.352, 4.276], [4.498, 4.401, 1.509], [7.96, 6.251, 5.226], [1.143, 9.996, 7.624], [2.045, 4.449, 3.242], [7.712, 7.115, 8.138], [2.674, 9.642, 1.759], [4.061, 10.481, 9.502], [4.618, 5.401, 9.059], [6.062, 10.329, 1.191], [7.342, 2.04, 7.703], [1.053, 0.466, 10.322], [6.912, 10.387, 8.82], [4.807, 7.721, 0.642], [7.415, 5.685, 0.006], [7.892, 3.108, 4.927]], "Zn": [[3.137, 1.329, 6.452], [3.205, 5.894, 2.246], [3.614, 6.672, 10.201], [5.402, 1.08, 8.48], [6.38, 4.296, 9.669], [8.759, 10.363, 9.56], [8.626, 4.643, 4.055], [6.984, 8.898, 7.511], [7.588, 1.534, 3.763], [4.614, 9.155, 2.115], [0.555, 3.499, 2.383], [2.84, 0.126, 0.188], [10.568, 1.354, 0.726], [6.126, 5.997, 4.573], [8.97, 4.613, 0.791]]}}, "structure_relaxed_by_dft": {"cubic_cell_side_angstrom": 10.737, "positions_angstrom": {"Ga": [[10.386, 8.912, 7.449], [3.163, 3.724, 4.537], [8.461, 7.071, 9.821], [5.698, 6.336, 7.733], [5.428, 10.23, 5.304], [3.891, 2.969, 0.461], [1.561, 6.74, 7.538], [0.802, 0.796, 8.556], [8.695, 2.705, 8.801], [10.55, 0.723, 4.086], [5.755, 3.832, 2.719]], "In": [[0.94, 4.747, 10.253], [0.486, 5.93, 4.031], [0.49, 3.395, 6.56], [6.244, 3.186, 6.193], [8.405, 9.554, 1.747], [5.721, 9.174, 10.134], [8.496, 0.894, 6.431], [1.003, 8.75, 2.974], [6.488, 6.797, 1.6], [0.609, 7.941, 10.58], [3.272, 3.928, 8.096], [2.71, 0.568, 3.127], [3.819, 7.619, 4.848], [6.775, 1.443, 0.51], [8.854, 5.625, 6.99], [3.253, 9.195, 7.95], [8.339, 8.278, 4.737]], "O": [[4.826, 6.777, 3.178], [9.741, 3.98, 8.025], [3.477, 1.506, 1.449], [5.156, 8.069, 8.355], [7.616, 8.333, 0.129], [2.165, 7.111, 3.57], [7.378, 8.211, 2.891], [2.408, 4.322, 6.082], [4.564, 2.528, 7.267], [10.254, 4.819, 5.45], [10.054, 6.216, 10.347], [2.975, 1.9, 4.634], [6.563, 2.257, 2.363], [2.143, 7.747, 9.134], [8.921, 9.554, 6.496], [0.546, 1.562, 2.589], [9.674, 1.09, 8.474], [8.729, 0.521, 0.549], [7.048, 5.136, 2.803], [5.026, 3.919, 4.442], [10.544, 3.333, 0.486], [4.931, 6.248, 6.054], [8.866, 0.019, 3.617], [6.572, 0.905, 5.345], [9.926, 4.878, 2.617], [10.449, 8.947, 1.378], [4.296, 10.567, 6.75], [5.336, 2.474, 10.07], [2.018, 6.264, 0.627], [10.546, 7.113, 7.089], [6.809, 4.731, 7.616], [9.798, 8.747, 9.238], [4.235, 9.665, 3.998], [1.497, 5.1, 8.282], [6.431, 8.73, 5.647], [2.594, 3.448, 10.045], [10.242, 7.778, 4.095], [7.918, 3.109, 10.397], [1.756, 2.084, 7.644], [2.588, 7.812, 6.479], [10.278, 1.661, 5.644], [1.227, 10.305, 4.299], [4.497, 4.401, 1.488], [7.932, 6.235, 5.212], [1.158, 9.99, 7.594], [2.043, 4.432, 3.217], [7.696, 7.11, 8.106], [2.65, 9.6, 1.758], [4.055, 10.458, 9.487], [4.605, 5.385, 9.034], [6.049, 10.298, 1.195], [7.323, 2.051, 7.709], [1.046, 0.434, 10.315], [6.905, 10.373, 8.804], [4.797, 7.703, 0.626], [7.386, 5.678, 10.724], [7.889, 3.1, 4.927]], "Zn": [[3.125, 1.326, 6.437], [3.195, 5.888, 2.225], [3.601, 6.66, 10.171], [5.39, 1.08, 8.434], [6.351, 4.281, 9.639], [8.753, 10.345, 9.542], [8.611, 4.64, 4.049], [6.987, 8.887, 7.486], [7.59, 1.526, 3.76], [4.601, 9.119, 2.113], [0.555, 3.475, 2.357], [2.84, 0.113, 0.195], [10.539, 1.333, 0.738], [6.112, 5.96, 4.547], [8.922, 4.599, 0.823]]}}, "run_times": ["r²SCAN response to a field in our DFT code, 4 runs (100 atoms): 27 to 43 s each on one H100."]}